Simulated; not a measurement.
{"material": "amorphous Hf₃₄Si₃₄Ta₃₂ oxide", "family": "amorphous high-κ oxides", "design": {"base": "Hf", "second": "Ta", "second_percent": 32, "third": "Si", "third_percent": 34, "fourth": null, "fourth_percent": 0, "nitrogen": 0}, "nominal_atomic_percent": {"Hf": 10.76, "O": 68.35, "Si": 10.76, "Ta": 10.13}, "method": "One cell of this glass, which learned potentials quenched from the melt and DFT then relaxed. One cell's values scatter about the glass's. Springs kept the hot anions from pairing. So fast a quench leaves more disorder than a real glass has, and the composition may really crystallise or unmix. VASP then calculated the cells in r²SCAN+rVV10 at one k-point, without spin. A cell counts as relaxed if no force is over 0.15 eV/Å. A learned potential proposes how the ions follow a strain or a field, and directions in which it slides are pinned. That can leave one cell's modulus a fifth too high. The moduli are Voigt's averages, an upper bound. Neighbours are counted within 1.32 times the cation's usual distance to its three nearest anions, and their means are over the cations. The mean bond length averages each kind of bond's median. The formation energy is from the elements' crystals and molecules, whose runs had their own cutoff and k-meshes, with no correction. The electrons' responses are plain r²SCAN's. The spectrum is of independent electrons on a finer mesh, with the empty bands raised by HSE06's shift. Tauc's line is fitted where α is 30,000 to 200,000 per cm, and no gap is given where it ends well below the cells' lowest transitions. The index is at 633 nm, from ε∞ in a finite field, with that spectrum's dispersion.", "check_against_measurements": {"summary": "Against measurements on dense films and bulk glasses of oxides and oxynitrides, this method's mean error, and its root-mean-square error in a change, were: density 1% low and 5% (45 cases); Young's modulus 18% low and 21% (29 cases); index 1% high and 3% (34 cases); dielectric constant κ 3% low and 37% (76 cases); Tauc gap 13% low and 23% (31 cases, and 1 with no value). Over amorphous materials of all sorts, they were 1% high and 2% for 50 bond lengths, and 1% high and 13% for 53 coordination numbers. No formation energy or thermal conductivity was compared.", "properties": {"density": {"bar": "met", "least_change_taken_as_resolved": "12%"}, "Young's modulus": {"bar": "missed, with an error in a change of 21% (23% among films), against a bar of 11% and 64% for predicting no change", "least_change_taken_as_resolved": "26%"}, "refractive index": {"bar": "missed, with an error in a change of 4.1% among films, against a bar of 3.5% and 19% for predicting no change", "least_change_taken_as_resolved": "7%"}, "dielectric constant κ": {"bar": "missed, with an error in a change of 37% (45% among films), against a bar of 15% and 90% for predicting no change", "least_change_taken_as_resolved": "57%"}, "Tauc gap": {"bar": "missed, with an error in a change of 23%, against a bar of 9% and 39% for predicting no change", "least_change_taken_as_resolved": "26%"}, "mean bond length": {"bar": "missed, with an error in a change of 2.7% among films, against a bar of 2% and 22% for predicting no change", "least_change_taken_as_resolved": "4%"}, "mean coordination number": {"bar": "missed, with an error in a change of 13% (15% among films), against a bar of 10% and 69% for predicting no change", "least_change_taken_as_resolved": "17%"}}}, "atoms_in_the_cell": {"Hf": 11, "O": 69, "Si": 11, "Ta": 10}, "density_g_per_cm3": 5.994, "youngs_modulus_gpa": 83.605, "mean_coordination": 5.125, "mean_bond_length_angstrom": 1.918, "formation_energy_ev_per_atom": -3.184, "static_dielectric_constant": 9.8, "refractive_index": 1.833, "tauc_gap_ev": 5.318, "bulk_modulus_gpa": 64.859, "shear_modulus_gpa": 32.527, "electronic_dielectric_constant": 3.267, "hse06_gap_between_levels_at_gamma_ev": 5.08, "failures": [], "structure_from_the_learned_potential": {"cubic_cell_side_angstrom": 11.339, "positions_angstrom": {"Hf": [[7.305, 5.262, 10.165], [11.005, 7.844, 5.808], [3.347, 9.401, 9.816], [5.521, 0.443, 10.373], [8.199, 10.36, 1.195], [6.419, 10.709, 7.5], [0.378, 4.519, 9.225], [3.145, 5.591, 10.717], [1.838, 6.234, 3.786], [9.048, 0.176, 9.82], [9.674, 0.966, 6.704]], "O": [[9.622, 2.976, 3.085], [1.647, 2.823, 1.843], [2.082, 9.132, 0.09], [4.087, 5.59, 7.337], [10.0, 8.483, 4.246], [4.784, 10.621, 8.833], [2.267, 7.323, 9.688], [0.048, 6.139, 4.82], [9.35, 6.183, 2.993], [4.046, 10.695, 11.255], [1.662, 7.414, 2.228], [3.766, 8.309, 7.573], [6.98, 6.336, 8.38], [11.322, 8.948, 9.252], [2.018, 10.18, 8.342], [10.601, 3.318, 0.798], [9.272, 7.69, 6.799], [0.381, 4.992, 2.492], [8.444, 10.949, 7.871], [0.32, 9.805, 6.625], [8.714, 1.909, 10.729], [7.565, 7.522, 4.329], [5.045, 11.125, 3.788], [9.728, 10.519, 11.323], [7.361, 2.374, 3.996], [4.708, 2.893, 2.674], [7.309, 10.828, 10.631], [5.478, 0.694, 6.254], [1.091, 7.524, 7.424], [3.849, 6.608, 4.146], [5.692, 0.991, 1.128], [4.946, 5.7, 9.794], [4.966, 8.188, 10.01], [6.296, 3.746, 6.009], [6.16, 9.596, 1.202], [8.456, 0.563, 2.368], [9.158, 4.591, 10.365], [3.398, 10.443, 5.739], [3.659, 9.233, 2.189], [6.34, 4.844, 3.773], [11.317, 4.513, 7.328], [8.248, 2.211, 7.03], [5.876, 6.985, 6.021], [2.629, 4.364, 3.825], [5.832, 7.148, 2.338], [3.329, 1.577, 4.808], [6.529, 1.076, 8.677], [2.241, 3.645, 6.543], [7.105, 7.026, 11.244], [6.888, 3.769, 8.924], [6.717, 4.125, 0.433], [8.586, 8.636, 2.065], [9.445, 0.865, 4.769], [4.453, 3.0, 7.787], [10.886, 2.808, 9.654], [7.297, 9.821, 5.776], [8.66, 4.515, 4.998], [3.73, 7.154, 0.694], [0.154, 3.601, 4.839], [2.454, 4.447, 9.009], [1.284, 4.76, 11.295], [3.915, 4.344, 0.675], [0.076, 1.931, 6.77], [4.816, 2.31, 10.491], [6.419, 8.67, 7.828], [10.786, 0.095, 8.571], [1.789, 8.083, 5.076], [3.057, 0.769, 2.25], [11.128, 6.368, 9.491]], "Si": [[2.639, 8.304, 1.327], [8.921, 7.71, 3.318], [9.752, 3.125, 10.775], [7.216, 3.813, 4.713], [0.768, 7.525, 9.033], [0.625, 3.384, 6.364], [3.352, 4.153, 7.614], [4.336, 0.342, 5.148], [0.669, 3.959, 1.254], [0.355, 10.171, 8.254], [8.754, 1.636, 3.525]], "Ta": [[5.671, 7.896, 0.595], [5.215, 6.912, 8.241], [2.985, 2.646, 3.237], [4.443, 11.0, 1.966], [6.373, 2.685, 7.602], [7.506, 8.102, 6.308], [5.271, 3.055, 0.795], [2.414, 9.068, 6.555], [5.67, 6.536, 4.095], [10.205, 4.621, 3.836]]}}, "structure_relaxed_by_dft": {"cubic_cell_side_angstrom": 11.284, "positions_angstrom": {"Hf": [[7.27, 5.331, 10.053], [10.936, 7.785, 5.78], [3.355, 9.416, 9.742], [5.579, 0.474, 10.346], [8.228, 10.335, 1.121], [6.465, 10.663, 7.493], [0.167, 4.318, 9.32], [3.109, 5.522, 10.617], [1.817, 6.203, 3.752], [9.105, 0.431, 9.792], [9.638, 0.949, 6.66]], "O": [[9.55, 2.963, 3.041], [1.611, 2.763, 1.843], [2.1, 9.094, 0.053], [3.971, 5.575, 7.359], [9.961, 8.45, 4.222], [4.8, 10.619, 8.801], [2.293, 7.245, 9.625], [0.031, 6.073, 4.816], [9.288, 6.165, 2.973], [4.058, 10.683, 11.199], [1.648, 7.371, 2.18], [3.75, 8.283, 7.517], [6.956, 6.368, 8.248], [0.004, 8.82, 9.179], [2.014, 10.118, 8.277], [10.528, 3.32, 0.752], [9.251, 7.555, 6.809], [0.362, 4.967, 2.485], [8.471, 10.958, 7.89], [0.313, 9.726, 6.582], [8.337, 1.979, 10.962], [7.522, 7.499, 4.333], [5.079, 11.036, 3.779], [9.795, 10.678, 11.255], [7.302, 2.337, 3.979], [4.703, 2.889, 2.66], [7.377, 10.8, 10.526], [5.504, 0.69, 6.242], [1.119, 7.43, 7.345], [3.821, 6.592, 4.061], [5.699, 1.023, 1.138], [4.964, 5.676, 9.749], [4.926, 8.157, 9.927], [6.189, 3.731, 5.954], [6.161, 9.609, 1.162], [8.399, 0.542, 2.352], [9.155, 4.601, 10.276], [3.404, 10.397, 5.694], [3.701, 9.157, 2.137], [6.297, 4.818, 3.703], [11.201, 4.33, 7.414], [8.204, 2.214, 6.946], [5.796, 6.946, 5.99], [2.599, 4.333, 3.802], [5.865, 7.133, 2.292], [3.375, 1.587, 4.808], [6.56, 1.109, 8.653], [2.209, 3.641, 6.479], [7.101, 7.101, 11.108], [6.893, 3.809, 8.839], [6.706, 4.266, 0.427], [8.549, 8.607, 2.021], [9.422, 0.847, 4.731], [4.407, 2.994, 7.788], [10.422, 2.497, 9.622], [7.371, 9.729, 5.835], [8.576, 4.496, 4.984], [3.728, 7.089, 0.657], [0.089, 3.557, 4.855], [2.323, 4.338, 8.989], [1.266, 4.682, 11.242], [3.895, 4.323, 0.678], [0.152, 1.819, 6.729], [4.891, 2.36, 10.433], [6.343, 8.651, 7.813], [10.787, 0.085, 8.543], [1.759, 8.042, 5.003], [3.064, 0.744, 2.27], [11.118, 6.233, 9.419]], "Si": [[2.647, 8.243, 1.286], [8.864, 7.698, 3.296], [9.468, 3.092, 10.841], [7.139, 3.785, 4.675], [0.801, 7.399, 8.95], [0.612, 3.309, 6.355], [3.266, 4.117, 7.611], [4.37, 0.34, 5.126], [0.652, 3.916, 1.274], [0.353, 10.081, 8.223], [8.703, 1.616, 3.503]], "Ta": [[5.645, 7.898, 0.575], [5.135, 6.912, 8.19], [2.98, 2.612, 3.222], [4.471, 10.944, 1.947], [6.328, 2.684, 7.555], [7.472, 7.977, 6.355], [5.313, 3.106, 0.796], [2.391, 9.03, 6.48], [5.648, 6.519, 4.051], [10.124, 4.61, 3.833]]}}, "run_times": ["melt and quench on the learned potential PET-MAD-S 1.6 (with VASP's single points, to correct its pressure), 6 runs (98 to 101 atoms): 6,424 to 7,470 s each on 4 vCPUs (AMD EPYC).", "r²SCAN+rVV10 relaxation in VASP, 6 runs (98 to 101 atoms): 354 to 1,588 s each on 16 vCPUs (AMD EPYC, Intel Xeon).", "r²SCAN response to a field in VASP, 4 runs (101 atoms): 2,383 to 4,341 s each on 16 vCPUs (AMD EPYC).", "r²SCAN+rVV10 force constants in VASP, 4 runs (101 atoms): 590 to 1,365 s each on 16 vCPUs (AMD EPYC, Intel Xeon).", "r²SCAN+rVV10 elastic constants in VASP, 6 runs (98 to 101 atoms): 828 to 1,387 s each on 16 vCPUs (AMD EPYC, Intel Xeon).", "HSE06 levels in VASP, 4 runs (101 atoms): 195 to 306 s each on 16 vCPUs (AMD EPYC, Intel Xeon).", "r²SCAN optical spectrum in VASP, 4 runs (101 atoms): 444 to 846 s each on 16 vCPUs (AMD EPYC, Intel Xeon).", "r²SCAN response to a field in VASP (again, by damped steps, as the Born charges had missed their sum rule) (101 atoms): 1,641 s on 16 vCPUs (Intel Xeon)."]}